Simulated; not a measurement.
{"formula": "SrVO3", "space_group": "P2_1/m", "property": "electric field gradients and quadrupole couplings", "method": {"name": "r²SCAN+U (U = 1 eV on V)", "program": "dft", "known_error": "In our tests on 74 crystals, none a known magnet or with a U, 83 quadrupole couplings lay typically 10% from the measured ones, but small ones can be far off, and in four salts with nearly degenerate d orbitals Fe's Mössbauer splittings were mostly 1.6 to 3 times too large."}, "notes": ["The gradients are for atoms at rest. Vzz is the tensor's principal value of largest size. A coupling is the size of eQVzz/h, for the isotope's tabulated quadrupole moment Q (Stone, IAEA, INDC(NDS)-0833, 2021). A site's number counts its element's sites in the structure's order.", "The gradients are those of the magnetic state, whose order, uneven filling of the orbitals or slight distortion can give a site a gradient or an asymmetry that the structure's symmetry forbids. Where it makes a site's atoms differ, the largest is given. An NQR line leaves out the hyperfine field of that order, which would split it.", "The remaining notes are on the crystal's structure and ground state.", "r²SCAN+U can choose the wrong magnetic order, or give one to a crystal that really has none.", "A U can give moments to a compound with one d electron that really has none, as it does the metal SrVO₃, and VO₂, whose ions really pair."], "caution": "The crystal's structure or ground state is in some doubt; see the notes after the results.", "values": {"sites": {"Sr": {"Vzz_1e21_V_per_m2": 5.29, "asymmetry": 0.69, "isotope": "87Sr", "quadrupole_coupling_size_MHz": 39.0, "highest_NQR_line_MHz": 6.25}, "V": {"Vzz_1e21_V_per_m2": -2.54, "asymmetry": 0.7, "Vzz_axis": "at 73° to its shortest bond (to O)", "isotope": "51V", "quadrupole_coupling_size_MHz": 3.19, "highest_NQR_line_MHz": 0.647}, "O1": {"Vzz_1e21_V_per_m2": 1.57, "asymmetry": 0.71, "isotope": "17O", "quadrupole_coupling_size_MHz": 0.972, "highest_NQR_line_MHz": 0.27}, "O2": {"Vzz_1e21_V_per_m2": -1.99, "asymmetry": 0.33, "isotope": "17O", "quadrupole_coupling_size_MHz": 1.23, "highest_NQR_line_MHz": 0.363}, "O3": {"Vzz_1e21_V_per_m2": 2.2, "asymmetry": 0.3, "isotope": "17O", "quadrupole_coupling_size_MHz": 1.36, "highest_NQR_line_MHz": 0.401}}}, "structure": {"cell": {"a": 5.842, "b": 4.006, "c": 6.907, "beta": 110.38}, "sites": [["Sr", "2e", 0.0145, 0.25, 0.2623], ["V", "2e", 0.4976, 0.25, 0.8392], ["O", "2e", 0.2082, 0.25, 0.6437], ["O", "2e", 0.5169, 0.25, 0.1178], ["O", "2e", 0.7943, 0.25, 0.8355]], "relaxed_in": "r²SCAN+U (U = 1 eV on V)", "starting_structure": "a calculated one from the Open Quantum Materials Database"}, "ground_state": {"method": "r²SCAN+U", "program": "dft", "energy_above_hull_meV_per_atom": 24, "magnetic_order": "ferromagnetic", "kind_of_order_is_decided_in_this_method": false}, "notes_on_the_results": {"notes": ["By Löwdin's projections, V's d orbitals hold 3.26 electrons, and dxy + dx²−y² − (dxz + dyz)/2 − dz² is −0.01, with z along the axis of Vzz. These counts move charge from anions to cations, so they compare only between sites with like neighbours, and to about 0.03 electron. A positive imbalance makes Vzz more positive, but uneven p orbitals, which aren't counted, often outweigh it.", "The remaining notes are on the crystal's structure and ground state.", "The crystal lies 24 meV per atom above another structure of this formula, one built by analogy with a form of CaVO₃, in space group Cmmm.", "Another structure of this formula, a measured one (COD 1512117) in space group Pm-3m, lies 12 meV per atom below the crystal.", "The magnetic order is undecided, since the lowest states are too close to rank with confidence.", "The gap depends on the order: in r²SCAN+U and on the same k-points, another state, with opposed spins and no net moment, has a gap that is 0.08 eV wider.", "The electrons with a U may settle in several states, and this is the lowest that a search found in this cell."]}, "run_times": {"this_property": ["r²SCAN+U single point with electric field gradients (10 atoms, 280 k-points, spin-polarised): 12 s on 16 vCPUs (AMD EPYC).", "r²SCAN+U single point (10 atoms, 280 k-points, spin-polarised): 19 s on 16 vCPUs (AMD EPYC).", "Together these used 8.3 vCPU-minutes."]}}